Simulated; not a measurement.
{"formula": "C16H12N2O3", "space_group": "P-1", "property": "effective masses", "method": {"name": "r²SCAN+rVV10 without spin–orbit coupling or phonons, as the bare bands' conductivity masses, averaged over each edge's carriers at 300 K", "program": "The DFT code and BoltzTraP2 26.3.1"}, "notes": ["A carrier's mass is the harmonic mean over directions.", "The distance to the next band is the least at one k-point, among the states within 0.1 eV of the edge.", "Coordinates of k are in the reciprocal axes of the conventional cell.", "The remaining notes are on the crystal's structure and ground state.", "In a crystal of molecules, the gap in r²SCAN+rVV10 was typically 35 to 45% narrower than by G₀W₀ in our tests."], "caution": "Some of these results are doubtful; see the notes after them.", "structure": {"cell": {"a": 6.825, "b": 8.977, "c": 10.87, "alpha": 84.37, "beta": 85.86, "gamma": 68.15}, "sites": [["C", "2i", 0.0053, -0.0016, 0.2311], ["C", "2i", 0.0174, 0.3836, 0.3831], ["C", "2i", 0.0545, 0.1263, 0.1701], ["C", "2i", 0.0768, 0.4726, 0.2848], ["C", "2i", 0.0729, 0.7722, 0.9194], ["C", "2i", 0.0795, 0.7975, 0.4246], ["C", "2i", 0.1527, 0.8948, 0.324], ["C", "2i", 0.1716, 0.2514, 0.446], ["C", "2i", 0.1728, 0.027, 0.8035], ["C", "2i", 0.2029, 0.5729, 0.5767], ["C", "2i", 0.2501, 0.7993, 0.9538], ["C", "2i", 0.2876, 0.4323, 0.25], ["C", "2i", 0.2977, 0.9287, 0.8966], ["C", "2i", 0.3854, 0.2126, 0.4098], ["C", "2i", 0.4411, 0.3033, 0.3141], ["C", "2i", 0.4483, 0.2892, 0.9213], ["H", "2i", 0.0454, 0.4265, 0.7613], ["H", "2i", 0.0402, 0.6702, 0.9647], ["H", "2i", 0.1929, 0.1452, 0.197], ["H", "2i", 0.2162, 0.1229, 0.7563], ["H", "2i", 0.3345, 0.5019, 0.1748], ["H", "2i", 0.337, 0.2954, 1.0001], ["H", "2i", 0.3912, 0.6421, 0.4435], ["H", "2i", 0.3806, 0.3878, 0.8517], ["H", "2i", 0.4354, 0.9495, 0.9216], ["H", "2i", 0.3938, 0.7251, 0.712], ["H", "2i", 0.5043, 0.1133, 0.4592], ["H", "2i", 0.4904, 0.1759, 0.8783], ["O", "2i", 0.336, 0.8861, 0.3243], ["O", "2i", 0.3492, 0.4581, 0.6236], ["O", "2i", 0.3667, 0.6923, 0.0407], ["N", "2i", 0.1191, 0.1606, 0.5427], ["N", "2i", 0.2383, 0.6719, 0.48]], "relaxed_in": "r²SCAN+rVV10", "starting_structure": "a measured one from the Crystallography Open Database"}, "values": {"electron_mass_mₑ": 2.9, "electron_masses_by_direction_mₑ": {"at 20° from the normal to the ab plane": 1.8, "at 13° from a": 3.1, "at 21° from [1−10]": 6.0}, "electron_density_of_states_mass_mₑ": 2.8, "effective_density_of_conduction_states_at_300_K_per_cm3": 1.2e+20, "conduction_bottom_at": "Γ", "distance_to_the_next_conduction_band_eV": 0.18, "hole_mass_mₑ": 5.5, "hole_masses_by_direction_mₑ": {"at 22° from [11−1]": 3.0, "at 17° from [1−11]": 5.9, "at 10° from [1−1−1]": 23}, "hole_density_of_states_mass_mₑ": 5.8, "effective_density_of_valence_states_at_300_K_per_cm3": 3.5e+20, "valence_top_at": "zone-boundary point k = (0, 0.5, 0.5)", "distance_to_the_next_valence_band_eV": 0.05}, "ground_state": {"method": "r²SCAN+rVV10", "program": "dft", "energy_above_hull_meV_per_atom": 219, "magnetic_order": "none"}, "notes_on_the_results": {"notes": ["The remaining notes are on the crystal's structure and ground state.", "Its volume ends 7% smaller than in the measured structure from which it began. The calculation leaves out thermal and zero-point expansion."], "on_the_method": {"known_error": "We have no test on crystals of molecules or on bands as narrow as its holes', whose masses depend strongly on the functional, and whose real carriers often hop as small polarons."}}, "run_times": {"this_property": ["r²SCAN+rVV10 single point with band energies, 5 runs (66 atoms, 18 k-points): from 21 s (bands at 46 k-points) to 80 s (bands at 121 k-points) on 16 vCPUs (Intel Xeon), summing to 5.0 min.", "BoltzTraP2, band interpolation and Boltzmann transport (66 atoms, 7 bands, 427 irreducible k-points): 4 s on 4 vCPUs (AMD EPYC).", "Together these used 80 vCPU-minutes."]}}